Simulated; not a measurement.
{"material": "amorphous SiO₂/largely crystalline HfO₂ with an oxide layer of 50% Na and 50% Nb", "family": "dipole layers between amorphous silica and largely crystalline hafnia", "design": {"dopant": "Na", "codopant": "Nb", "share": 50}, "added_cations_1e14_per_cm2": {"Na": 3.63, "Nb": 3.63}, "method": "Learned potentials made this structure. NEP89 quenched the two films, and PET-MAD relaxed them, and then, with every mass set to 25 u, melted the middle of the stack at 5000 K, held it at 3200 K for 4.5 ps, cooled it to 1400 K in 9 ps and then to 100 K, and relaxed it. r²SCAN at 500 eV (PAW, Γ point, dipole correction) then relaxed it for up to 12 steps, towards 0.12 eV/Å. Atoms tagged 0 stayed where the potentials put them, and those tagged 2 moved as one body. The undoped stacks' and crystalline oxides' values were calculated beforehand in the DFT code, with the same PAW files. A threshold shift is the vacuum step of a blank, which is the same stack with a layer of HfO₂, less this stack's.", "check_against_measurements": "This method missed its check: for six elements, differences between mean shifts were 0.32 V off, where 0.25 was allowed and predicting no change gives 0.44. That supports a large change's direction, and not its size. The other quantities are unchecked. No measured shift was compared for Na. No measured shift was compared for Nb.", "limits": "There is no silicon channel, gate metal or fixed charge, and the layer was put at the interface by hand. The potentials have no explicit long-range electrostatics. PET-MAD's energies favour large dipoles more than r²SCAN's do, so it probably exaggerates differences between layers. The slab's free faces can set its gap. The melt's height is fixed by an assumed volume for each oxide, which the added thickness mostly repeats.", "note": "This is one small glass. Its step scatters from glass to glass by 0.6 to 1.2 V, depending on the layer, so only the mean of many is a prediction. A state's shares are as the DFT code divides it among the atoms, and another division would give other shares.", "zero_of_the_shifts": "The blank only adds HfO₂ to HfO₂, which should shift nothing, yet its vacuum step lies 0.26 ± 0.05 V from that of the stack with no layer, for an unknown cause. So the zero of these shifts is unsure by about that much, and those from the blank were mostly more negative than the measured ones.", "threshold_shift_of_all_cells_V": {"mean": -1.181, "standard_error": 0.086, "cells": 126, "mean_from_the_stack_with_no_layer": -0.92}, "r2SCAN": {"vacuum_step_hafnia_less_silica_eV": 0.489, "slab_gap_eV": 2.652, "highest_filled_state_shares": {"O": 0.96, "Si": 0.0, "Hf": 0.04, "Na": 0.0, "Nb": 0.0}, "lowest_empty_state_shares": {"O": 0.3, "Si": 0.01, "Hf": 0.01, "Na": 0.0, "Nb": 0.67}, "threshold_shift_V": -2.038, "largest_force_left_eV_per_angstrom": 0.074, "dopants": {"Na": {"effective_coordination_number": 3.41, "oxygen_bond_angstrom": 2.403, "share_of_its_oxygens_on_Si": 0.43, "share_of_its_oxygens_on_Hf": 0.36}, "Nb": {"effective_coordination_number": 4.57, "oxygen_bond_angstrom": 1.927, "share_of_its_oxygens_on_Si": 0.35, "share_of_its_oxygens_on_Hf": 0.47}}, "Si_O_Si_bridges": 44, "oxygens_on_one_Si": 8, "O_O_bonds": 0}, "structure_from_the_learned_potentials": {"cell_angstrom": [10.5, 10.5, 29.0], "elements": "O O Si O O O O O O O Si O O O Si Si O O Si Si O O Si Si O O Si O Si Si O Si Si Si Si Si O Si Si O Si O Si O O O O O Si O O O O O O Si O O O O O O O Si O O Si O O O O O Hf O O Hf O O O O O Hf Hf Hf O Hf O O O O Hf O O O Hf O O Hf Hf O O O O O O O Hf O O O Hf Hf Hf O O O O O O O O Hf O O O Hf Hf Hf O Hf O Hf O O Hf O O O O Hf Hf Hf O O Na O Na O O Na O O Na Nb O O Nb Nb O O O O Nb O", "tags": "01011101001011010000100101111100011100000000010100001111011111011111100021121221221111222221221111221121121221112112212122112112122221121122122111111111111111111111", "positions_angstrom": [[8.918, 8.432, 8.327], [3.988, 9.977, 12.59], [9.775, 1.052, 7.093], [7.922, 10.103, 10.124], [10.108, 8.564, 10.717], [5.622, 0.666, 11.017], [4.837, 8.443, 7.925], [6.724, 4.969, 18.34], [6.283, 1.078, 8.54], [0.777, 1.049, 6.506], [6.862, 7.68, 11.8], [5.702, 6.305, 5.496], [0.675, 0.375, 10.997], [4.772, 6.562, 9.897], [7.134, 6.383, 6.368], [2.685, 9.672, 13.502], [3.78, 4.45, 5.241], [2.109, 9.531, 5.381], [1.842, 8.138, 6.222], [5.511, 2.351, 7.895], [7.732, 8.201, 13.022], [2.535, 3.349, 7.195], [4.111, 5.93, 5.892], [7.75, 3.834, 10.2], [6.579, 3.515, 7.672], [1.697, 8.957, 12.397], [0.464, 1.476, 9.862], [4.323, 4.58, 11.738], [0.331, 9.549, 11.81], [8.699, 8.691, 9.879], [4.159, 5.885, 7.516], [8.142, 3.76, 7.394], [2.794, 3.078, 8.764], [2.986, 2.155, 13.887], [2.785, 4.079, 11.622], [9.489, 2.95, 12.023], [8.94, 2.442, 6.794], [2.239, 0.499, 6.079], [9.228, 8.556, 6.736], [8.087, 7.658, 5.967], [5.133, 6.892, 8.359], [8.111, 5.044, 6.369], [3.501, 2.99, 5.93], [4.367, 2.756, 8.964], [4.866, 2.257, 6.42], [10.348, 2.727, 10.66], [2.849, 6.98, 5.573], [6.355, 4.577, 10.129], [3.508, 9.333, 8.254], [3.264, 0.193, 7.36], [6.653, 6.576, 7.911], [2.259, 8.384, 7.791], [7.839, 7.468, 10.5], [1.874, 5.084, 12.507], [2.808, 2.591, 12.285], [4.662, 9.85, 11.152], [0.204, 7.961, 6.279], [2.431, 4.131, 9.994], [7.535, 2.246, 10.378], [6.184, 6.26, 12.142], [5.698, 8.641, 11.266], [1.162, 5.875, 15.785], [8.663, 4.085, 8.905], [6.881, 0.835, 10.014], [3.665, 9.703, 9.849], [8.518, 4.215, 11.575], [5.364, 5.506, 10.979], [1.86, 1.815, 9.158], [10.418, 3.529, 13.137], [9.102, 10.183, 6.484], [2.8, 1.732, 5.148], [9.939, 0.973, 8.713], [10.325, 8.114, 23.425], [5.35, 2.732, 19.863], [10.326, 1.46, 15.181], [6.825, 2.866, 23.428], [1.121, 2.799, 19.743], [1.578, 4.16, 23.8], [3.325, 1.391, 22.038], [4.973, 10.497, 20.202], [10.323, 9.366, 21.842], [3.325, 2.865, 23.426], [10.244, 1.203, 19.603], [0.062, 8.119, 19.891], [1.478, 0.18, 20.252], [6.946, 6.652, 19.314], [8.575, 1.721, 23.852], [3.325, 6.642, 22.04], [6.826, 6.641, 22.04], [8.573, 9.41, 23.8], [8.575, 5.529, 22.327], [8.519, 9.591, 15.303], [10.326, 6.644, 22.036], [1.574, 1.719, 23.85], [2.074, 7.912, 16.408], [3.274, 6.849, 17.472], [10.272, 9.559, 18.568], [10.387, 4.441, 19.71], [3.325, 8.115, 23.427], [5.074, 1.719, 23.851], [1.562, 5.495, 20.294], [8.349, 8.192, 19.78], [10.324, 1.392, 22.039], [10.361, 8.011, 16.055], [5.687, 8.178, 19.082], [5.076, 6.969, 23.852], [9.675, 5.996, 16.752], [6.824, 9.365, 21.843], [10.324, 4.116, 21.845], [7.3, 10.198, 17.826], [6.784, 9.735, 19.702], [8.748, 9.015, 17.341], [6.826, 8.114, 23.427], [9.019, 2.828, 19.923], [2.237, 0.662, 14.034], [5.071, 4.16, 23.8], [8.571, 4.161, 23.802], [2.099, 8.051, 19.757], [6.825, 1.392, 22.04], [5.096, 5.865, 20.235], [8.577, 6.969, 23.852], [5.075, 0.279, 22.327], [10.489, 6.592, 18.569], [2.488, 9.495, 17.468], [3.325, 4.115, 21.842], [3.299, 6.207, 19.337], [7.102, 3.542, 19.595], [1.574, 0.28, 22.324], [8.535, 0.311, 20.28], [5.075, 5.53, 22.327], [5.074, 9.409, 23.8], [8.573, 0.28, 22.327], [6.824, 4.114, 21.844], [2.07, 3.312, 14.7], [3.131, 9.906, 19.365], [1.573, 9.41, 23.798], [3.276, 4.356, 18.638], [8.497, 5.376, 20.244], [3.325, 9.364, 21.843], [10.325, 2.865, 23.428], [3.358, 2.827, 19.762], [1.574, 5.53, 22.327], [1.574, 6.969, 23.852], [3.248, 1.277, 18.553], [0.083, 6.1, 11.284], [10.108, 1.554, 17.623], [1.827, 1.093, 16.673], [9.905, 9.731, 13.123], [2.832, 8.631, 14.708], [5.625, 1.822, 16.553], [9.72, 4.272, 15.404], [9.716, 4.236, 17.793], [6.178, 2.417, 13.194], [9.207, 7.792, 14.237], [8.083, 7.147, 17.492], [4.439, 2.111, 14.483], [0.874, 4.73, 14.287], [8.994, 0.704, 14.312], [7.559, 2.641, 17.638], [8.358, 6.512, 15.118], [10.419, 6.621, 13.469], [8.701, 1.652, 12.593], [9.06, 2.722, 16.619], [7.78, 1.866, 15.168]]}, "structure_after_r2SCAN": {"cell_angstrom": [10.5, 10.5, 29.0], "elements": "O O Si O O O O O O O Si O O O Si Si O O Si Si O O Si Si O O Si O Si Si O Si Si Si Si Si O Si Si O Si O Si O O O O O Si O O O O O O Si O O O O O O O Si O O Si O O O O O Hf O O Hf O O O O O Hf Hf Hf O Hf O O O O Hf O O O Hf O O Hf Hf O O O O O O O Hf O O O Hf Hf Hf O O O O O O O O Hf O O O Hf Hf Hf O Hf O Hf O O Hf O O O O Hf Hf Hf O O Na O Na O O Na O O Na Nb O O Nb Nb O O O O Nb O", "tags": "01011101001011010000100101111100011100000000010100001111011111011111100021121221221111222221221111221121121221112112212122112112122221121122122111111111111111111111", "positions_angstrom": [[8.918, 8.432, 8.327], [3.933, 10.015, 12.584], [9.775, 1.052, 7.093], [7.901, 10.122, 10.11], [10.062, 8.591, 10.738], [5.593, 0.675, 11.011], [4.837, 8.443, 7.925], [6.57, 5.108, 18.359], [6.283, 1.078, 8.54], [0.777, 1.049, 6.506], [6.825, 7.719, 11.8], [5.702, 6.305, 5.496], [0.67, 0.379, 10.984], [4.764, 6.568, 9.888], [7.134, 6.383, 6.368], [2.623, 9.741, 13.501], [3.78, 4.45, 5.241], [2.109, 9.531, 5.381], [1.842, 8.138, 6.222], [5.511, 2.351, 7.895], [7.69, 8.306, 12.985], [2.535, 3.349, 7.195], [4.111, 5.93, 5.892], [7.74, 3.845, 10.205], [6.579, 3.515, 7.672], [1.652, 8.979, 12.406], [0.454, 1.495, 9.873], [4.285, 4.622, 11.726], [0.286, 9.586, 11.835], [8.67, 8.707, 9.882], [4.159, 5.885, 7.516], [8.142, 3.76, 7.394], [2.794, 3.078, 8.764], [2.913, 2.227, 13.862], [2.736, 4.141, 11.605], [9.496, 2.997, 12.043], [8.94, 2.442, 6.794], [2.239, 0.499, 6.079], [9.228, 8.556, 6.736], [8.087, 7.658, 5.967], [5.133, 6.892, 8.359], [8.111, 5.044, 6.369], [3.501, 2.99, 5.93], [4.367, 2.756, 8.964], [4.866, 2.257, 6.42], [10.35, 2.749, 10.67], [2.849, 6.98, 5.573], [6.344, 4.59, 10.133], [3.508, 9.333, 8.254], [3.264, 0.193, 7.36], [6.653, 6.576, 7.911], [2.259, 8.384, 7.791], [7.781, 7.496, 10.478], [1.828, 5.162, 12.463], [2.742, 2.653, 12.256], [4.62, 9.873, 11.159], [0.204, 7.961, 6.279], [2.427, 4.16, 9.957], [7.52, 2.261, 10.367], [6.173, 6.285, 12.14], [5.635, 8.646, 11.258], [1.106, 5.989, 15.793], [8.663, 4.085, 8.905], [6.86, 0.852, 10.029], [3.639, 9.713, 9.839], [8.516, 4.247, 11.558], [5.353, 5.522, 10.985], [1.848, 1.825, 9.151], [10.396, 3.621, 13.145], [9.102, 10.183, 6.484], [2.8, 1.732, 5.148], [9.939, 0.973, 8.713], [10.19, 8.346, 23.428], [5.205, 2.93, 19.908], [10.266, 1.52, 15.211], [6.69, 3.098, 23.43], [0.976, 3.01, 19.755], [1.443, 4.391, 23.802], [3.19, 1.623, 22.04], [4.854, 10.704, 20.188], [10.188, 9.597, 21.844], [3.19, 3.097, 23.428], [10.115, 1.388, 19.636], [-0.031, 8.275, 19.911], [1.375, 0.418, 20.258], [6.829, 6.825, 19.251], [8.44, 1.952, 23.854], [3.19, 6.874, 22.042], [6.691, 6.873, 22.042], [8.438, 9.641, 23.802], [8.44, 5.76, 22.329], [8.431, 9.687, 15.321], [10.191, 6.875, 22.038], [1.439, 1.95, 23.852], [1.975, 8.097, 16.451], [3.16, 7.042, 17.509], [10.181, 9.743, 18.598], [10.248, 4.627, 19.721], [3.19, 8.347, 23.429], [4.94, 1.951, 23.854], [1.38, 5.761, 20.296], [8.24, 8.399, 19.672], [10.189, 1.624, 22.042], [10.268, 8.139, 16.049], [5.577, 8.366, 19.062], [4.941, 7.201, 23.854], [9.58, 6.135, 16.74], [6.689, 9.596, 21.846], [10.189, 4.348, 21.848], [7.201, 10.352, 17.805], [6.655, 9.92, 19.699], [8.647, 9.138, 17.413], [6.691, 8.346, 23.429], [8.887, 3.021, 19.944], [2.147, 0.741, 13.969], [4.936, 4.391, 23.803], [8.436, 4.393, 23.804], [1.981, 8.278, 19.746], [6.69, 1.624, 22.042], [4.973, 6.081, 20.24], [8.442, 7.2, 23.854], [4.94, 0.51, 22.329], [10.374, 6.808, 18.518], [2.382, 9.701, 17.455], [3.19, 4.347, 21.844], [3.171, 6.411, 19.373], [6.96, 3.726, 19.645], [1.439, 0.511, 22.327], [8.392, 0.511, 20.278], [4.94, 5.761, 22.33], [4.939, 9.641, 23.802], [8.438, 0.512, 22.329], [6.69, 4.346, 21.846], [2.032, 3.399, 14.682], [3.014, 10.136, 19.363], [1.438, 9.641, 23.8], [3.116, 4.567, 18.69], [8.363, 5.601, 20.237], [3.19, 9.595, 21.845], [10.19, 3.097, 23.43], [3.216, 3.029, 19.798], [1.439, 5.761, 22.33], [1.439, 7.2, 23.854], [3.126, 1.498, 18.551], [0.066, 6.171, 11.333], [10.01, 1.747, 17.648], [1.727, 1.316, 16.702], [9.86, 9.81, 13.134], [2.771, 8.743, 14.737], [5.549, 1.768, 16.597], [9.684, 4.384, 15.394], [9.548, 4.411, 17.8], [6.198, 2.603, 13.363], [9.148, 7.906, 14.257], [7.955, 7.262, 17.441], [4.368, 2.141, 14.451], [0.834, 4.85, 14.308], [8.93, 0.785, 14.344], [7.441, 2.787, 17.64], [8.268, 6.62, 15.083], [10.382, 6.719, 13.51], [8.689, 1.711, 12.593], [8.937, 2.865, 16.64], [7.719, 1.999, 15.146]]}, "run_times": ["melt and quench of 2 cells with the learned potential PET-MAD, 64 runs (164 atoms): 2,143 to 8,063 s each on 4 vCPUs (AMD EPYC, Intel Xeon).", "r²SCAN relaxation, 127 runs (164 atoms): 98 to 1,112 s each on 16 vCPUs (AMD EPYC, Intel Xeon).", "HSE06 single point, 3 runs (164 atoms): 463 to 929 s each on 16 vCPUs (AMD EPYC, Intel Xeon)."]}